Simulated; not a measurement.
{"formula": "Rb3Y2InO6", "space_group": "C2/m", "property": "electric field gradients and quadrupole couplings", "method": {"name": "r²SCAN", "program": "dft", "known_error": "In our tests on 74 crystals, 83 quadrupole couplings of various elements lay typically 10% from the measured ones, and within 25% four times in five, though small ones can be far off."}, "notes": ["The gradients are for atoms at rest. Vzz is the tensor's principal value of largest size. A coupling is the size of eQVzz/h, for the isotope's tabulated quadrupole moment Q (Stone, IAEA, INDC(NDS)-0833, 2021). A site's number counts its element's sites in the structure's order.", "Spin–orbit coupling is left out, which can move the gradients at and beside In. In our tests it moved some heavy elements' by next to nothing, and Bi's in Bi₂Se₃ by over half.", "The remaining notes are on the crystal's structure and ground state.", "The gap in r²SCAN is typically 20 to 30% too narrow, by our tests."], "structure": {"cell": {"a": 5.948, "b": 10.301, "c": 6.789, "beta": 106.96}, "sites": [["Rb", "2a", 0, 0, 0], ["Rb", "4g", 0, 0.3351, 0], ["Y", "4h", 0, 0.1668, 0.5], ["In", "2d", 0, 0.5, 0.5], ["O", "4i", 0.2311, 0, 0.6766], ["O", "8j", 0.2227, 0.3362, 0.6767]], "relaxed_in": "r²SCAN", "starting_structure": "a calculated one from the Alexandria database"}, "values": {"sites": {"Rb1": {"Vzz_1e21_V_per_m2": -13.6, "asymmetry": 0.01, "isotope": "87Rb", "quadrupole_coupling_size_MHz": 44.0, "highest_NQR_line_MHz": 22.0}, "Rb2": {"Vzz_1e21_V_per_m2": -13.5, "asymmetry": 0.0, "isotope": "87Rb", "quadrupole_coupling_size_MHz": 43.7, "highest_NQR_line_MHz": 21.8}, "Y": {"Vzz_1e21_V_per_m2": 9.19, "asymmetry": 0.0}, "In": {"Vzz_1e21_V_per_m2": 5.3, "asymmetry": 0.0, "Vzz_axis": "at 59° to its shortest bond (to O)", "isotope": "115In", "quadrupole_coupling_size_MHz": 98.8, "highest_NQR_line_MHz": 16.5}, "O1": {"Vzz_1e21_V_per_m2": 4.41, "asymmetry": 0.02, "isotope": "17O", "quadrupole_coupling_size_MHz": 2.73, "highest_NQR_line_MHz": 0.818}, "O2": {"Vzz_1e21_V_per_m2": 4.42, "asymmetry": 0.01, "isotope": "17O", "quadrupole_coupling_size_MHz": 2.74, "highest_NQR_line_MHz": 0.821}}}, "ground_state": {"method": "r²SCAN", "program": "dft", "energy_above_hull_meV_per_atom": 26, "magnetic_order": "none"}, "notes_on_the_results": {"notes": ["By Löwdin's projections, In's p orbital along the axis of Vzz holds 0.43 electrons, and the two across it 0.43 each on average. These counts move charge from anions to cations, so they compare only between sites with like neighbours, and to about 0.03 electron. In our tests an imbalance of under 0.2 electron followed the gradient poorly."]}, "run_times": {"this_property": ["r²SCAN single point with electric field gradients (12 atoms, 192 k-points): 10 s on 4 vCPUs (AMD EPYC).", "r²SCAN single point (12 atoms, 192 k-points): 28 s on 4 vCPUs (Intel Xeon).", "Together these used 2.5 vCPU-minutes."]}}